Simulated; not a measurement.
{"formula": "ScRuGa2", "space_group": "Fm-3m", "property": "plasma frequency and Fermi velocity", "method": {"name": "r²SCAN", "program": "The DFT code and BoltzTraP2 26.3.1", "known_error": "In our tests on 28 metals, its plasma frequencies missed the measured ones by 13% in the median and were mostly too high, most of all in the magnets Fe and FeSn, at 1.7 and 2.6 times the measured."}, "notes": ["BoltzTraP2 interpolated the bands from 286 irreducible k-points. The sums over the Fermi surface are at 300 K, without spin–orbit coupling. The plasma frequency is Drude's, unscreened. All electrons are taken to have one mean free path λ, which isn't calculated. Correlations that make electrons heavier are left out."], "values": {"plasma_frequency_eV": 5.13, "rms_fermi_velocity_1e5_m_per_s": 6.18, "resistivity_times_mean_free_path_1e-16_ohm_m2": 11.9}, "structure": {"cell": {"a": 6.252}, "sites": [["Sc", "4a", 0, 0, 0], ["Ru", "4b", 0.5, 0.5, 0.5], ["Ga", "8c", 0.25, 0.25, 0.25]], "relaxed_in": "r²SCAN", "starting_structure": "a calculated one from the Alexandria database"}, "ground_state": {"method": "r²SCAN", "program": "dft", "energy_above_hull_meV_per_atom": 74, "magnetic_order": "none"}, "notes_on_the_results": {"notes": ["On their own k-mesh, these sums have 0.40 states per eV and atom at the Fermi level.", "The remaining notes are on the crystal's structure and ground state.", "Another structure of this formula, one from Alexandria in space group P2_1/m, lies 51 meV per atom below the crystal."]}, "run_times": {"this_property": ["r²SCAN single point with band energies, 5 runs (4 atoms, 9×9×9 k-mesh): from 5 s (bands at 56 k-points) to 13 s (bands at 320 k-points) on 4 vCPUs (Intel Xeon), summing to 45 s.", "BoltzTraP2, band interpolation and Boltzmann transport, 3 runs (4 atoms, 3 bands): from 6 s (56 irreducible k-points) to 6 s (286 irreducible k-points) on 4 vCPUs (AMD EPYC), summing to 18 s.", "Together these used 4.2 vCPU-minutes."]}}